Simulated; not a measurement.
{"formula": "In2O3", "space_group": "Ia-3", "property": "the electronic and static permittivities, Born charges and optical vibrations at Γ", "method": {"name": "the dielectric response, starting from the crystal as relaxed in r²SCAN+D4", "program": "our DFT code", "run_in": "r²SCAN+D4", "as_run": ["Our DFT code calculated the response to a field by perturbation theory in r²SCAN, and the vibrations at Γ from displacements in r²SCAN+D4, for the relaxed crystal."], "by_quantity": ["birefringence: r²SCAN, of the electrons alone, at long wavelengths; in size", "electronic permittivity: r²SCAN", "refractive index: r²SCAN, of the electrons alone, at long wavelengths"], "in_general": "Perturbation theory gives the electronic permittivity and, except in most magnets, the Born charges. Where it can't take the ground state's functional, another stands in. Harmonic vibrations give the ions' part. Against measurements, r²SCAN's electronic permittivity was typically 5% off (HSE06's 2%), at worst 31% high or 66% low, and the top frequency 3%. Across 120 crystals, r²SCAN's static permittivity was typically 4% off below 20, and 21% above. Our DFT code gives the electrons' response and force constants. A repeat uses VASP. Our own scripts take slopes where runs give only forces or Berry phases, impose symmetry and sum rules, find the modes, and apply Gonze and Lee's formulas."}, "notes": ["Our DFT code calculated the response to a field by perturbation theory in r²SCAN, and the vibrations at Γ from displacements in r²SCAN+D4, for the relaxed crystal."], "values": {"electronic_permittivity": "4.3 (in r²SCAN)", "static_permittivity": 10.4, "refractive_index": "2.074 (in r²SCAN)", "birefringence": "0 (in r²SCAN)", "lowest_optical_vibration_at_Γ_in_cm⁻¹": 98, "highest_vibration_at_Γ_without_the_longitudinal_shift_in_cm⁻¹": 625, "highest_vibration_at_Γ_with_the_longitudinal_shift_in_cm⁻¹": 625}, "structure": {"cell": {"a": 10.135}, "sites": [["In", "8a", 0, 0, 0], ["In", "24d", 0.2839, 0, 0.25], ["O", "48e", 0.0955, 0.1404, 0.6319]], "relaxed_in": "r²SCAN+D4", "starting_structure": "a measured one from the Crystallography Open Database"}, "notes_on_the_results": {"notes": ["Electronic permittivity ε∞, with the ions held: 4.30. Well below the gap and above the vibrations, the mean gives a refractive index of 2.074.", "Born charges in e, as means over directions: In1 +3.25 (principal values +2.63, +3.56 and +3.56), In2 +3.26 (principal values +3.01, +3.20 and +3.57), O −2.17 (principal values −2.49, −2.04 and −1.99).", "Static permittivity, with the ions free and the cell held: 10.4. Of the 6.11 that the ions add to the mean, 2.45 comes from the vibration at 363 cm⁻¹ (kinetic energy 90% O and 10% In), 1.49 from that at 327 cm⁻¹ (87% O and 13% In) and 1.20 from that at 408 cm⁻¹ (92% O). The lowest vibration that adds 0.1 or more is at 216 cm⁻¹ (92% In), and adds 0.16. The polar vibrations' mean frequency, weighted by what each adds and taken over inverse squares, is 352 cm⁻¹. That leaves out those under 216 cm⁻¹, which together add only 0.07.", "Optical vibrations at Γ, without the longitudinal shift, run from 98 to 625 cm⁻¹, and number 117. The lowest one's kinetic energy is 95% In, and the highest one's 97% O. With the field that a long polar wave brings, the polar vibrations reach 620 cm⁻¹ at most, so the highest frequency is still the 625 of one that isn't polar."]}, "run_times": {"this_calculation": ["Our DFT code, r²SCAN+D4 finite-difference Γ-point phonons with their ground state (40 atoms, 3×3×3 k-mesh): 2.6 min on 16 vCPUs (AMD EPYC).", "Our DFT code, r²SCAN DFPT permittivity and Born charges with their ground state (40 atoms, 3×3×3 k-mesh, 6×6×6 k-mesh for the field's response in a reduced basis): 2.7 min on 16 vCPUs (AMD EPYC).", "Together these used 84 vCPU-minutes."]}}